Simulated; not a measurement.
{"formula": "Sr5Ge2Sb", "space_group": "I4/mcm", "property": "Bader charges", "method": {"name": "r²SCAN, with Bader's analysis of the density", "program": "our DFT code", "known_error": "In our tests on over 100 crystals, our DFT code's and VASP's mean charges of an element differed by 0.01 e in the median, and by about 0.3 e at most, in perchlorates, where our DFT code's match a calculation with all the electrons."}, "notes": ["A Bader charge is not an oxidation state: in a salt it's usually smaller, and in an alloy it also counts how the atoms share the space.", "Our own script averages the atoms' charges, and gives any maximum of the density on a bond between two like atoms of a non-metal or metalloid to those atoms.", "Electrons between the atoms, as in an electride, count as an atom's unless the density has a maximum there.", "The values leave out spin–orbit coupling."], "caution": "The crystal's structure or ground state is in some doubt; see the notes after the results.", "values": {"mean_charges_e": {"Sr": 1.27, "Ge": -1.92, "Sb": -2.19}, "mean_basin_volumes_Å3": {"Sr": 23.3, "Ge": 42.5, "Sb": 60.2}, "electrons_outside_the_atoms_per_formula_unit": 0.35}, "structure": {"cell": {"a": 8.32, "c": 15.572}, "sites": [["Sr", "4c", 0, 0, 0], ["Sr", "16l", 0.1697, 0.6697, 0.1401], ["Ge", "8h", 0.3844, 0.8844, 0], ["Sb", "4a", 0, 0, 0.25]], "relaxed_in": "r²SCAN", "starting_structure": "a calculated one from the Alexandria database"}, "ground_state": {"method": "r²SCAN", "program": "our DFT code", "energy_above_hull_meV_per_atom": 0, "magnetic_order": "ferromagnetic", "kind_of_order_is_decided_in_this_method": false}, "notes_on_the_results": {"notes": ["The density has maxima away from the nuclei, whose 0.35 electrons per formula unit belong to no atom.", "The basins leave out 3% of the cell, where the density is under 0.001 electrons per bohr³ or belongs to no atom.", "The remaining notes are on the crystal's structure and ground state.", "The magnetic order is undecided, since a rougher run with opposed spins, which are slight within the atomic spheres, ended near or below parallel spins and wasn't followed up. DFT often gives a metal weak moments that the real one lacks, so this one's may not be real."]}, "run_times": {"this_property": ["Our DFT code, r²SCAN single point with Bader charges (16 atoms, 200 k-points, spin-polarised): 59 s on 16 vCPUs (AMD EPYC)."]}}